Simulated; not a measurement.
{"material": "amorphous SiO₂/largely crystalline HfO₂ with an oxide layer of 50% Lu and 50% Pa", "family": "dipole layers between amorphous silica and largely crystalline hafnia", "design": {"dopant": "Lu", "codopant": "Pa", "share": 50}, "added_cations_1e14_per_cm2": {"Lu": 3.63, "Pa": 3.63}, "method": "Learned potentials made this structure. NEP89 quenched the two films, and PET-MAD relaxed them, and then, with every mass set to 25 u, melted the middle of the stack at 5000 K, held it at 3200 K for 4.5 ps, cooled it to 1400 K in 9 ps and then to 100 K, and relaxed it. r²SCAN at 500 eV (PAW, Γ point, dipole correction) then relaxed it for up to 12 steps, towards 0.12 eV/Å. Atoms tagged 0 stayed where the potentials put them, and those tagged 2 moved as one body. The undoped stacks' and crystalline oxides' values were calculated beforehand in the DFT code, with the same PAW files. A threshold shift is the vacuum step of a blank, which is the same stack with a layer of HfO₂, less this stack's.", "check_against_measurements": "This method missed its check: for six elements, differences between mean shifts were 0.32 V off, where 0.25 was allowed and predicting no change gives 0.44. That supports a large change's direction, and not its size. The other quantities are unchecked. No measured shift was compared for Lu. No measured shift was compared for Pa.", "limits": "There is no silicon channel, gate metal or fixed charge, and the layer was put at the interface by hand. The potentials have no explicit long-range electrostatics. PET-MAD's energies favour large dipoles more than r²SCAN's do, so it probably exaggerates differences between layers. The slab's free faces can set its gap. The melt's height is fixed by an assumed volume for each oxide, which the added thickness mostly repeats.", "note": "This is one small glass. Its step scatters from glass to glass by 0.6 to 1.2 V, depending on the layer, so only the mean of many is a prediction. A state's shares are as the DFT code divides it among the atoms, and another division would give other shares.", "zero_of_the_shifts": "The blank only adds HfO₂ to HfO₂, which should shift nothing, yet its vacuum step lies 0.26 ± 0.05 V from that of the stack with no layer, for an unknown cause. So the zero of these shifts is unsure by about that much, and those from the blank were mostly more negative than the measured ones.", "threshold_shift_of_all_cells_V": {"mean": 0.011, "standard_error": 0.061, "cells": 128, "mean_from_the_stack_with_no_layer": 0.276}, "r2SCAN": {"vacuum_step_hafnia_less_silica_eV": -2.124, "slab_gap_eV": 3.155, "highest_filled_state_shares": {"O": 0.88, "Si": 0.04, "Hf": 0.0, "Lu": 0.08, "Pa": 0.0}, "lowest_empty_state_shares": {"O": 0.13, "Si": 0.0, "Hf": 0.01, "Lu": 0.0, "Pa": 0.86}, "threshold_shift_V": 0.266, "largest_force_left_eV_per_angstrom": 0.468, "dopants": {"Lu": {"effective_coordination_number": 5.55, "oxygen_bond_angstrom": 2.2, "share_of_its_oxygens_on_Si": 0.44, "share_of_its_oxygens_on_Hf": 0.44}, "Pa": {"effective_coordination_number": 5.48, "oxygen_bond_angstrom": 2.169, "share_of_its_oxygens_on_Si": 0.2, "share_of_its_oxygens_on_Hf": 0.65}}, "Si_O_Si_bridges": 42, "oxygens_on_one_Si": 12, "O_O_bonds": 0}, "structure_from_the_learned_potentials": {"cell_angstrom": [10.5, 10.5, 29.0], "elements": "O O Si O Si O O O O O Si Si O O O O O O O Si O O Si O O O O O Si O O O O Si O Si O Si O O Si O O O Si O O O Si O Si Si Si Si Si O O O O O O O O O Si Si Si Si O Si O Si Hf O O O Hf Hf O O O O O O Hf Hf O O O O O O O O O O O O O O O Hf Hf O O Hf Hf O O Hf Hf O O O Hf O O Hf Hf Hf O Hf O O O O O Hf O O Hf Hf O Hf O O O O Hf Hf O O Hf Hf Lu O O O O O O O O O O O Lu Pa O Pa O O Lu O Pa Lu O Pa", "tags": "000100110111100000111011001101010000010101100100101111111100111110000000112212212121222121111221222222112111122221221122112121122211211112121112111111111111111111111111", "positions_angstrom": [[3.497, 2.172, 6.167], [4.709, 10.22, 8.494], [0.591, 2.062, 8.529], [7.36, 2.55, 9.1], [2.102, 1.363, 6.177], [1.678, 7.81, 5.069], [0.869, 1.975, 10.099], [9.951, 2.027, 13.022], [9.574, 1.588, 8.185], [8.704, 1.065, 10.599], [6.024, 3.415, 9.086], [9.578, 5.246, 11.664], [5.501, 3.864, 10.541], [1.025, 2.388, 5.512], [9.637, 4.157, 6.26], [4.038, 8.484, 5.721], [7.383, 0.137, 8.136], [5.687, 0.768, 6.327], [4.559, 8.556, 10.428], [5.209, 5.298, 11.296], [10.096, 5.898, 10.244], [10.448, 8.305, 8.802], [4.263, 10.12, 10.08], [6.342, 6.358, 10.842], [1.365, 6.654, 7.45], [8.922, 6.267, 7.88], [8.273, 7.765, 9.946], [2.254, 7.687, 9.722], [2.509, 8.99, 5.827], [3.381, 0.325, 13.714], [2.26, 10.498, 5.302], [2.717, 0.044, 10.036], [4.19, 7.248, 8.098], [8.236, 1.189, 9.004], [9.948, 6.637, 5.534], [6.011, 10.142, 7.468], [7.526, 5.428, 5.84], [3.822, 7.307, 9.692], [5.747, 3.474, 6.242], [1.081, 2.083, 15.325], [4.978, 2.168, 6.781], [8.51, 6.35, 12.218], [8.909, 3.763, 11.391], [4.911, 2.234, 8.424], [9.001, 5.64, 6.389], [6.282, 0.361, 15.018], [5.216, 6.1, 6.202], [1.629, 1.094, 7.726], [8.823, 2.18, 11.854], [0.963, 3.523, 7.889], [0.765, 5.726, 14.276], [9.479, 7.027, 9.192], [3.386, 9.635, 14.865], [1.741, 0.928, 10.993], [7.54, 7.298, 11.305], [3.92, 5.927, 10.502], [5.085, 5.269, 12.881], [9.464, 9.93, 14.406], [6.573, 4.87, 8.295], [2.074, 9.091, 7.38], [7.533, 3.885, 14.824], [4.893, 0.462, 11.385], [2.73, 1.917, 11.875], [0.9, 10.471, 11.917], [4.061, 1.314, 12.576], [6.244, 4.941, 6.688], [4.938, 7.596, 6.73], [1.471, 7.997, 8.375], [6.199, 8.6, 7.002], [1.042, 6.544, 5.851], [1.518, 5.007, 5.567], [0.704, 3.779, 6.286], [9.883, 8.966, 19.698], [4.554, 9.775, 20.334], [6.298, 6.358, 22.116], [9.798, 3.835, 21.926], [6.189, 3.557, 19.759], [8.047, 5.243, 22.408], [8.043, 9.122, 23.862], [7.867, 9.425, 17.04], [6.297, 3.834, 21.924], [7.97, 4.945, 20.295], [2.797, 6.358, 22.117], [8.051, 10.288, 20.124], [4.547, 5.244, 22.408], [1.046, 10.495, 22.394], [8.05, 6.683, 23.928], [5.839, 10.181, 18.136], [9.796, 1.115, 22.108], [7.95, 2.523, 19.67], [8.259, 7.787, 19.779], [4.428, 4.774, 16.071], [4.474, 4.941, 20.145], [4.544, 9.123, 23.866], [4.547, 6.682, 23.931], [1.059, 2.527, 20.153], [6.294, 9.086, 21.912], [4.545, 3.869, 23.877], [9.797, 6.36, 22.106], [4.545, 1.427, 23.922], [9.797, 9.089, 21.91], [6.298, 7.833, 23.498], [4.559, 6.013, 17.928], [5.958, 7.282, 18.939], [2.797, 9.084, 21.912], [7.847, 6.203, 18.611], [9.76, 3.713, 19.774], [9.991, 2.494, 18.128], [4.513, 2.369, 19.599], [1.046, 5.243, 22.407], [9.797, 7.831, 23.493], [1.048, 3.869, 23.879], [1.046, 1.427, 23.924], [1.146, 5.023, 20.274], [2.797, 7.832, 23.499], [2.796, 1.11, 22.106], [4.108, 10.09, 16.28], [4.296, 1.151, 17.761], [9.797, 2.576, 23.506], [6.296, 2.576, 23.504], [6.196, 2.222, 17.552], [1.028, 1.19, 18.677], [8.045, 3.869, 23.88], [6.305, 4.844, 18.211], [2.795, 3.834, 21.923], [1.015, 7.765, 20.187], [3.076, 7.409, 18.645], [4.545, 10.494, 22.392], [1.042, 6.682, 23.928], [6.296, 1.11, 22.11], [5.922, 9.072, 16.185], [2.804, 3.668, 19.753], [8.046, 1.427, 23.926], [2.734, 9.019, 19.814], [1.014, 10.302, 20.278], [2.518, 2.458, 17.989], [9.805, 5.31, 18.534], [1.045, 9.122, 23.864], [1.132, 6.393, 18.726], [8.046, 10.497, 22.393], [2.598, 4.986, 18.062], [2.705, 10.467, 18.428], [6.4, 9.035, 19.782], [2.796, 2.576, 23.502], [9.689, 3.042, 14.935], [0.171, 5.071, 12.871], [2.362, 5.826, 14.336], [8.232, 6.674, 16.724], [4.95, 2.387, 13.351], [7.5, 1.714, 12.723], [5.109, 7.244, 16.48], [4.099, 2.141, 15.993], [7.296, 8.427, 14.745], [10.475, 7.869, 17.889], [7.148, 8.677, 12.033], [4.474, 8.529, 14.376], [4.354, 6.347, 14.51], [7.491, 10.182, 13.444], [10.453, 7.092, 14.561], [9.315, 8.233, 15.893], [0.448, 4.686, 15.503], [1.835, 9.334, 15.065], [0.884, 0.418, 13.944], [10.008, 10.4, 18.19], [8.101, 1.069, 17.922], [2.401, 3.635, 16.102], [8.42, 1.676, 16.014], [5.954, 2.852, 15.234]]}, "structure_after_r2SCAN": {"cell_angstrom": [10.5, 10.5, 29.0], "elements": "O O Si O Si O O O O O Si Si O O O O O O O Si O O Si O O O O O Si O O O O Si O Si O Si O O Si O O O Si O O O Si O Si Si Si Si Si O O O O O O O O O Si Si Si Si O Si O Si Hf O O O Hf Hf O O O O O O Hf Hf O O O O O O O O O O O O O O O Hf Hf O O Hf Hf O O Hf Hf O O O Hf O O Hf Hf Hf O Hf O O O O O Hf O O Hf Hf O Hf O O O O Hf Hf O O Hf Hf Lu O O O O O O O O O O O Lu Pa O Pa O O Lu O Pa Lu O Pa", "tags": "000100110111100000111011001101010000010101100100101111111100111110000000112212212121222121111221222222112111122221221122112121122211211112121112111111111111111111111111", "positions_angstrom": [[3.497, 2.172, 6.167], [4.709, 10.22, 8.494], [0.591, 2.062, 8.529], [7.393, 2.565, 9.048], [2.102, 1.363, 6.177], [1.678, 7.81, 5.069], [0.814, 1.928, 10.097], [9.712, 1.734, 13.128], [9.574, 1.588, 8.185], [8.605, 1.046, 10.632], [6.041, 3.394, 9.034], [9.55, 5.177, 11.557], [5.517, 3.806, 10.49], [1.025, 2.388, 5.512], [9.637, 4.157, 6.26], [4.038, 8.484, 5.721], [7.383, 0.137, 8.136], [5.687, 0.768, 6.327], [4.527, 8.53, 10.428], [5.274, 5.241, 11.207], [10.054, 5.832, 10.155], [10.448, 8.305, 8.802], [4.214, 10.078, 10.037], [6.38, 6.323, 10.763], [1.365, 6.654, 7.45], [8.922, 6.267, 7.88], [8.29, 7.776, 9.927], [2.244, 7.635, 9.718], [2.509, 8.99, 5.827], [3.274, 0.066, 13.52], [2.26, 10.498, 5.302], [2.65, -0.043, 9.999], [4.19, 7.248, 8.098], [8.236, 1.189, 9.004], [9.948, 6.637, 5.534], [6.011, 10.142, 7.468], [7.526, 5.428, 5.84], [3.814, 7.274, 9.687], [5.747, 3.474, 6.242], [0.863, 1.355, 15.699], [4.978, 2.168, 6.781], [8.529, 6.307, 12.171], [8.843, 3.692, 11.427], [4.911, 2.234, 8.424], [9.001, 5.64, 6.389], [5.966, -0.024, 14.543], [5.216, 6.1, 6.202], [1.629, 1.094, 7.726], [8.669, 2.14, 11.908], [0.963, 3.523, 7.889], [0.746, 5.269, 14.083], [9.482, 7.029, 9.167], [3.302, 9.27, 14.54], [1.619, 0.8, 10.929], [7.554, 7.278, 11.262], [3.944, 5.897, 10.515], [5.26, 5.096, 12.787], [9.47, 9.533, 14.243], [6.573, 4.87, 8.295], [2.074, 9.091, 7.38], [7.566, 3.564, 15.007], [4.815, 0.468, 11.297], [2.531, 1.765, 11.905], [0.722, 10.306, 11.759], [3.923, 1.178, 12.486], [6.244, 4.941, 6.688], [4.938, 7.596, 6.73], [1.471, 7.997, 8.375], [6.199, 8.6, 7.002], [1.042, 6.544, 5.851], [1.518, 5.007, 5.567], [0.704, 3.779, 6.286], [9.718, 8.537, 19.263], [4.361, 9.321, 19.847], [6.106, 5.861, 21.651], [9.606, 3.338, 21.461], [6.025, 3.081, 19.288], [7.855, 4.745, 21.943], [7.851, 8.625, 23.396], [7.593, 8.761, 16.989], [6.105, 3.336, 21.459], [7.793, 4.465, 19.841], [2.605, 5.86, 21.652], [7.892, 9.825, 19.694], [4.354, 4.746, 21.943], [0.854, 9.998, 21.928], [7.858, 6.186, 23.463], [5.708, 9.863, 17.78], [9.604, 0.617, 21.643], [7.796, 2.012, 19.362], [8.099, 7.312, 19.425], [4.42, 4.366, 15.776], [4.284, 4.492, 19.673], [4.352, 8.626, 23.4], [4.355, 6.185, 23.466], [0.781, 2.063, 19.439], [6.102, 8.589, 21.447], [4.353, 3.372, 23.412], [9.605, 5.863, 21.641], [4.353, 0.93, 23.457], [9.605, 8.592, 21.445], [6.106, 7.335, 23.033], [4.41, 5.597, 17.608], [5.772, 6.794, 18.64], [2.605, 8.586, 21.446], [7.697, 5.772, 18.207], [9.555, 3.238, 19.309], [9.552, 2.115, 17.522], [4.329, 1.905, 19.312], [0.854, 4.746, 21.942], [9.605, 7.333, 23.028], [0.856, 3.372, 23.414], [0.854, 0.929, 23.459], [0.974, 4.548, 19.837], [2.605, 7.335, 23.034], [2.604, 0.612, 21.641], [3.974, 9.666, 15.983], [4.139, 0.742, 17.439], [9.605, 2.079, 23.041], [6.104, 2.078, 23.039], [6.053, 1.871, 17.368], [0.835, 0.807, 17.834], [7.853, 3.372, 23.415], [6.169, 4.436, 17.809], [2.603, 3.336, 21.458], [0.833, 7.307, 19.784], [2.881, 6.992, 18.225], [4.353, 9.996, 21.927], [0.85, 6.184, 23.463], [6.104, 0.613, 21.645], [5.795, 8.695, 15.846], [2.615, 3.198, 19.324], [7.854, 0.93, 23.461], [2.511, 8.626, 19.348], [0.797, 9.869, 19.76], [2.494, 2.087, 17.608], [9.643, 4.853, 18.105], [0.853, 8.624, 23.399], [0.972, 5.95, 18.338], [7.854, 9.999, 21.928], [2.439, 4.572, 17.623], [2.482, 10.075, 17.948], [6.243, 8.553, 19.34], [2.604, 2.078, 23.037], [9.484, 2.528, 15.232], [0.277, 4.944, 12.577], [2.344, 5.258, 14.232], [8.088, 6.209, 16.306], [4.689, 2.346, 13.248], [7.276, 1.752, 12.71], [5.019, 6.883, 16.186], [4.045, 1.754, 15.708], [7.279, 8.238, 14.511], [10.292, 7.426, 17.53], [7.129, 8.661, 11.96], [4.37, 8.171, 14.033], [4.253, 6.043, 14.289], [7.563, 10.146, 13.363], [10.506, 6.597, 14.582], [9.159, 7.807, 15.622], [0.412, 4.064, 15.129], [1.766, 8.905, 14.696], [0.803, 0.08, 13.808], [9.767, 9.966, 17.671], [7.821, 0.55, 17.665], [2.43, 3.282, 15.753], [7.995, 0.969, 15.612], [5.878, 2.609, 15.006]]}, "run_times": ["melt and quench of 2 cells with the learned potential PET-MAD, 64 runs (168 atoms): 2,762 to 5,632 s each on 4 vCPUs (AMD EPYC, Intel Xeon).", "r²SCAN relaxation, 128 runs (168 atoms): 359 to 2,607 s each on 16 vCPUs (AMD EPYC, Intel Xeon).", "HSE06 single point, 4 runs (168 atoms): 468 to 1,078 s each on 16 vCPUs (AMD EPYC, Intel Xeon)."]}